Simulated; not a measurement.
{"formula": "ZnSnGe2O6", "space_group": "C2/c", "property": "spin–orbit splittings at the band edges", "method": {"name": "r²SCAN with spin–orbit coupling", "program": "dft", "known_error": "In our tests on 11 semiconductors with no atom heavier than tellurium, r²SCAN's split-off energies were typically 5% under the measured ones (in Carrier and Wei, arXiv:cond-mat/0403409), while its gaps are usually too narrow, and its spin splittings have had only one test against measurement (Sakano et al., arXiv:1205.3005)."}, "notes": ["The bands, and so the gap, were made self-consistent with spin–orbit coupling, with no atom moved.", "The crystal has an inversion, which with time reversal keeps every level twofold, so no band's spins are split.", "Coordinates of k are in the reciprocal axes of the conventional cell.", "The remaining notes are on the crystal's structure and ground state.", "The gap in r²SCAN is typically 20 to 30% too narrow, by our tests."], "caution": "The crystal's structure or ground state is in some doubt; see the notes after the results.", "values": {"r²SCAN_gap_without_the_coupling_eV": 2.66, "r²SCAN_gap_with_the_coupling_eV": 2.65, "valence_top_at": "Γ", "conduction_bottom_at": "near k = (0.62, 0, −0.02)", "valence_spin_splitting_meV": 0, "valence_spin_splitting_coefficient_α_eV_Å": 0, "conduction_spin_splitting_meV": 0, "conduction_spin_splitting_coefficient_α_eV_Å": 0}, "structure": {"cell": {"a": 10.976, "b": 10.088, "c": 5.618, "beta": 109.68}, "sites": [["Zn", "4e", 0, 0.2817, 0.25], ["Sn", "4e", 0, 0.8534, 0.25], ["Ge", "8f", 0.2249, 0.4036, 0.7038], ["O", "8f", 0.0854, 0.3047, 0.6101], ["O", "8f", 0.1367, 0.1874, 0.1521], ["O", "8f", 0.2114, 0.5337, 0.9012]], "relaxed_in": "r²SCAN", "starting_structure": "a calculated one from the Materials Project"}, "ground_state": {"method": "r²SCAN", "program": "dft", "energy_above_hull_meV_per_atom": 106, "magnetic_order": "none"}, "notes_on_the_results": {"notes": ["Without the coupling, neither edge is a threefold level that lies clear of the other bands, so no split-off energy is given.", "The remaining notes are on the crystal's structure and ground state.", "The crystal's relaxation moved far from the starting structure.", "Learned potentials relaxed some other structures of this formula and put them higher, and DFT didn't calculate them, so one may still be lower."]}, "run_times": {"this_property": ["r²SCAN+SOC single point with band energies (20 atoms, 36 k-points, with a search for the band edges over many further k-points): 22 s on 16 vCPUs (Intel Xeon)."]}}